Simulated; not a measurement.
{"formula": "SrHfPt", "space_group": "P4/nmm", "property": "electric field gradients and quadrupole couplings", "method": {"name": "r²SCAN", "program": "dft", "known_error": "These runs use's own PAW data, which differ from the ground state's."}, "notes": ["The gradients are for atoms at rest. Vzz is the tensor's principal value of largest size. A coupling is the size of eQVzz/h, for the isotope's tabulated quadrupole moment Q (Stone, IAEA, INDC(NDS)-0833, 2021).", "Spin–orbit coupling is left out, which can move the gradients at and beside Hf and Pt. In our tests it moved some heavy elements' by next to nothing, and Bi's in Bi₂Se₃ by over half.", "We haven't compared a gradient at Pt with measurement, so the known error doesn't cover it."], "caution": "Some of these results are doubtful; see the notes after them.", "values": {"sites": {"Sr": {"Vzz_1e21_V_per_m2": -2.46, "asymmetry": 0.0, "isotope": "87Sr", "quadrupole_coupling_size_MHz": 18.1, "highest_NQR_line_MHz": 3.02}, "Hf": {"Vzz_1e21_V_per_m2": 17.5, "asymmetry": 0.0, "isotope": "177Hf", "quadrupole_coupling_size_MHz": 1425, "highest_NQR_line_MHz": 305}, "Pt": {"Vzz_1e21_V_per_m2": -17.7, "asymmetry": 0.0, "Vzz_axis": "along c"}}}, "structure": {"origin_choice": 2, "cell": {"a": 4.691, "c": 7.403}, "sites": [["Sr", "2c", 0.25, 0.25, 0.365], ["Hf", "2a", 0.75, 0.25, 0], ["Pt", "2c", 0.25, 0.25, 0.825]], "relaxed_in": "r²SCAN", "starting_structure": "a calculated one from the Alexandria database"}, "ground_state": {"method": "r²SCAN", "program": "dft", "energy_above_hull_meV_per_atom": null, "magnetic_order": "none"}, "notes_on_the_results": {"notes": ["By Löwdin's projections in the DFT code, Pt's d orbitals hold 8.88 electrons, and dxy + dx²−y² − (dxz + dyz)/2 − dz² is −0.09, with z along the axis of Vzz. These counts move charge from anions to cations, so they compare only between sites with like neighbours, and to about 0.03 electron. A positive imbalance makes Vzz more positive, but uneven p orbitals, which aren't counted, often outweigh it.", "The gradient at Pt is what is left of large parts that cancel.", "At Sr and Hf, a coarser mesh of k-points may change the gradient by up to a quarter, or by 0.04 × 10²¹ V/m² where it is small.", "The remaining notes are on the crystal's structure and ground state.", "We don't give the energy above the hull, which is in doubt."]}, "run_times": {"this_property": ["r²SCAN single point with electric field gradients (6 atoms, 2,366 k-points): 3.1 min on 4 vCPUs (Intel Xeon).", "r²SCAN single point with electric field gradients on a coarser k-mesh as a check (6 atoms, 1,210 k-points): 74 s on 4 vCPUs (Intel Xeon).", "r²SCAN single point (6 atoms, 576 k-points): 25 s on 4 vCPUs (AMD EPYC).", "Together these used 19 vCPU-minutes."]}}